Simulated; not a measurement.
{"formula": "Al2CrS4", "space_group": "P-1", "property": "refractive index and optical absorption", "method": {"name": "r²SCAN by independent particles, moved to HSE06's gap, without excitons, local fields, phonons or spin–orbit coupling", "program": "dft", "known_error": "We have no test on magnets, and in our tests on 54 other crystals with direct gaps over 1.2 eV, it missed the refractive index measured below the gap by 3% on average."}, "notes": ["HSE06 can open a false gap in a magnetic chalcogenide, pnictide or intermetallic compound of V, Cr, Fe, Co or Ni that is really a metal, or make a real gap far too wide: in one of our tests three times the measured one.", "The onsets share the error of HSE06's gap. In our tests on 44 magnetic insulators of 3d metals, HSE06 missed the measured gap, mostly an edge of absorption, by 0.7 eV on average, and was usually too wide.", "The remaining notes are on the crystal's structure and ground state.", "r²SCAN can choose the wrong magnetic order, or give one to a crystal that really has none."], "caution": "Some of these results are doubtful; see the notes after them.", "values": {"refractive_index_at_long_wavelengths": 2.45, "electronic_permittivity": 5.99, "refractive_index_at_589_nm": 2.58, "refractive_index_at_589_nm_by_polarisation": {"at 31° from b": 2.48, "at 42° from a": 2.57, "at 39° from c": 2.7}, "birefringence_at_long_wavelengths": 0.134, "birefringence_at_589_nm": 0.224, "abbe_number": null, "onset_of_direct_absorption_at_1_per_μm_eV": 2.51, "onset_above_band_gap_eV": 0.4, "onset_of_direct_absorption_at_10_per_μm_eV": 3.85, "direct_absorption_at_589_nm_per_μm": 0, "efficiency_of_an_ideal_solar_cell_0.5_μm_thick_by_direct_absorption_percent": 9.5}, "structure": {"cell": {"a": 3.529, "b": 5.975, "c": 6.686, "alpha": 64.12, "beta": 78.97, "gamma": 88.15}, "sites": [["Al", "2i", 0.2506, 0.2504, 0.4719], ["Cr", "1a", 0, 0, 0], ["S", "2i", 0.1648, 0.8117, 0.7391], ["S", "2i", 0.3313, 0.6956, 0.2869]], "relaxed_in": "r²SCAN", "starting_structure": "a calculated one from the Alexandria database"}, "ground_state": {"method": "r²SCAN", "program": "dft", "energy_above_hull_meV_per_atom": 45, "magnetic_order": "antiferromagnetic"}, "notes_on_the_results": {"notes": ["Every transition is moved up by 1.60 eV, which makes the least direct gap 2.46 eV, as in HSE06. The band gap in HSE06 is 2.11 eV, and without phonons nothing is absorbed between the two.", "The transition across r²SCAN's least direct gap is forbidden or nearly so: its Kane energy 2|p|²/m is under 0.01 eV. The first transition at that point whose mean Kane energy is 1 eV or more lies 2.05 eV higher.", "Some polarisation reaches 1 per μm at 2.49 eV, and at 3.00 eV all of them do, a spread of 0.51 eV. The first polarisation lies at 54° from c and the last at 26° from b, 89° apart.", "Up to 9 eV, the mean ε₂, smoothed by 0.1 eV, has a peak of 1.3 at 2.8 eV.", "The mean index rises by 0.2314 from 656 to 486 nm, for an Abbe number of 6.8, which doesn't count, since the crystal absorbs at or near those wavelengths.", "Sunlight (AM1.5G) offers 12.3 mA/cm² above the band gap of 2.11 eV, of which a film 500 nm thick on a mirror, with no reflection at its front, absorbs 5.8 by direct transitions. With only the radiative loss of a perfect absorber with that gap, a film's efficiency would be 9.5%. With so indirect a gap a real film also absorbs with a phonon's help, as silicon does, and could be far more efficient. That is as uncertain as the absorption near the edge.", "The shift exceeds the gap that it corrects, so the strength of the absorption near the edge is uncertain. Where that absorption is strong, the index is uncertain too, even at long wavelengths. In a magnet one shift for all transitions is crude, and those within an ion's own shell, which colour many such crystals, are missing.", "The remaining notes are on the crystal's structure and ground state.", "The crystal's relaxation began in space group C2/m with 7 atoms in the primitive cell, and didn't keep that symmetry.", "Another structure of this formula, one from the Materials Project in space group Imma, lies 11 meV per atom below the crystal.", "Against the structure on which the magnetic orders were first compared, the lowest one's relaxation strains the crystal by up to 6.0% and shifts atoms by up to 0.12 Å.", "Without a U, the gap in r²SCAN of a compound with moments on an open d shell can be several times too narrow."]}, "run_times": {"this_property": ["HSE06 single point with band energies (14 atoms, 36 k-points, bands at 10 k-points, spin-polarised): 26 s on 16 vCPUs (AMD EPYC).", "r²SCAN single point with independent-particle optics (14 atoms, 180 k-points, 90-point k-mesh for the optics, 104 bands, k·p interpolation between the k-points, spin-polarised): 44 s on 16 vCPUs (AMD EPYC).", "r²SCAN single point with independent-particle optics (14 atoms, 180 k-points, 1 k-point for the optics, 30 empty bands, spin-polarised): 24 s on 16 vCPUs (AMD EPYC).", "Together these used 25 vCPU-minutes."]}}